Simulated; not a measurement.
{"formula": "Hf2(CN2)N2", "space_group": "P-3m1", "property": "Seebeck coefficient against doping and temperature", "of": {"carriers": "electrons"}, "method": {"name": "Boltzmann equation at a constant relaxation time, on HSE06's bands with spin–orbit coupling, as our own script fitted them to its levels and r²SCAN's", "program": "The DFT code and BoltzTraP2 26.3.1", "known_error": "In our only tests with gaps over 1 eV in r²SCAN, on three oxides and TiCoSb, whose gaps reach 2.2 eV, it fell short of all 14 measured coefficients, typically by a third. Our checks add no k-points between the lines that a note describes, so a value can occasionally be off by several times what they show, above all where many bands cross near an edge, as in a supercell."}, "notes": ["Each mass is that of one parabolic band with as many electrons and the same conductivity or Seebeck coefficient.", "While one sign of carrier conducts, the coefficient depends on how the relaxation time changes with energy, and not on its length. The second set of values has scattering in proportion to the density of states, which in doped crystals missed measurements by more, nearly always falling short, and sometimes had the wrong sign.", "The highest power factor is sought among the dopings of 10¹⁷ to 10²¹ per cm³ that give the coefficient the carriers' own sign, and leave the Fermi level within 0.5 eV of the gap.", "Doping only moves the Fermi level in the static crystal's bands, which is crude at 10²¹ per cm³. Phonon drag and polarons are left out, and whether the crystal can be so doped or so heated isn't calculated.", "The remaining notes are on the crystal's structure and ground state.", "The gap in r²SCAN is typically 20 to 30% too narrow, by our tests."], "caution": "Some of these results are doubtful; see the notes after them.", "values": {"net_doping_per_cm3": [1e+18, 1e+19, 1e+20, 1e+21], "seebeck_coefficient_microvolt_per_K": {"300 K": [-571, -374, -188, -45], "600 K": [-656, -458, -262, -84], "900 K": [-698, -500, -302, -114]}, "seebeck_coefficient_with_scattering_by_density_of_states_microvolt_per_K": {"300 K": [-522, -326, -147, -44], "600 K": [-623, -425, -235, -80], "900 K": [-676, -478, -283, -106]}, "seebeck_coefficient_by_axis_microvolt_per_K": {"a": {"300 K": [-574, -377, -191, -46], "600 K": [-659, -461, -265, -85], "900 K": [-700, -502, -304, -115]}, "c": {"300 K": [-534, -336, -144, -14], "600 K": [-598, -400, -204, -37], "900 K": [-638, -440, -243, -71]}}, "conductivity_over_relaxation_time_1e18_per_ohm_m_s": {"300 K": [0.032, 0.32, 3.2, 31], "600 K": [0.032, 0.32, 3.2, 31], "900 K": [0.031, 0.31, 3.1, 31]}, "conductivity_over_relaxation_time_by_axis_1e18_per_ohm_m_s": {"a": {"300 K": [0.044, 0.44, 4.5, 46], "600 K": [0.045, 0.45, 4.5, 45], "900 K": [0.045, 0.45, 4.5, 45]}, "c": {"300 K": [0.0075, 0.074, 0.65, 2.3], "600 K": [0.005, 0.05, 0.45, 2.2], "900 K": [0.0037, 0.037, 0.35, 2.1]}}, "fermi_level_above_the_conduction_band_bottom_eV": {"300 K": [-0.1, -0.04, 0.03, 0.2], "600 K": [-0.27, -0.15, -0.02, 0.2], "900 K": [-0.44, -0.26, -0.08, 0.19]}, "conductivity_mass_in_electron_masses": {"300 K": [0.88, 0.88, 0.88, 0.9], "600 K": [0.89, 0.89, 0.89, 0.91], "900 K": [0.9, 0.9, 0.9, 0.91]}, "seebeck_mass_in_electron_masses": {"300 K": [1.8, 1.8, 1.9, 1.5], "600 K": [1.8, 1.8, 1.7, 1.5], "900 K": [1.6, 1.6, 1.6, 1.4]}, "highest_power_factor_over_relaxation_time_1e10_W_per_m_K2_s": {"300 K": 12, "600 K": 29, "900 K": 44}, "doping_at_that_power_factor_per_cm3": {"300 K": 2e+20, "600 K": 4e+20, "900 K": 5e+20}, "seebeck_coefficient_at_that_power_factor_microvolt_per_K": {"300 K": -134, "600 K": -157, "900 K": -162}, "gap_of_these_bands_eV": 3.53}, "structure": {"cell": {"a": 3.515, "c": 8.04}, "sites": [["Hf", "2d", "1/3", "2/3", 0.3358], ["C", "1a", 0, 0, 0], ["N", "2c", 0, 0, 0.1524], ["N", "2d", "1/3", "2/3", 0.6057]], "relaxed_in": "r²SCAN", "starting_structure": "a calculated one, made by putting other elements into a structure from the Materials Project or the Crystallography Open Database and relaxing it with the learned potential PET-OMat"}, "ground_state": {"method": "r²SCAN", "program": "dft", "energy_above_hull_meV_per_atom": 0, "magnetic_order": "none"}, "notes_on_the_results": {"notes": ["The bands are r²SCAN's, corrected by a fit to HSE06's own levels at 46 k-points. Near the edges the fit misses a point that is left out of it by about 2 meV, on average.", "The bands have a gap of 3.53 eV, against a gap of 2.79 eV in r²SCAN with spin–orbit coupling.", "Within 0.3 eV of their bottom, the conduction bands have minima at K (2 valleys). Valleys with a barrier of under 15 meV between them count as one. Where two bands cross, the interpolation can make the crossing look like a valley.", "The sums count the calculated bands' states within 1.2 eV of the band edges, with BoltzTraP2's limit on the Fermi function's argument (fd._FD_XMAX) set to 60. For the second set, our script finds the mean squared velocity at each energy in bins of 0.005 meV, on up to eight randomly shifted k-meshes.", "BoltzTraP2 interpolated the bands from 587 k-points that symmetry leaves distinct, and misses further points near the edges by about 1 meV. The crystal's lattice planes lie up to 8.0 Å apart, so each k-point near a band edge was put on a line of 20 across the zone, at right angles to those planes. As a check, the sums were repeated with lines of half as many, and with a Fourier series that is smoother from one line to the next, each time with other random shifts. That changes the given tables of Seebeck coefficients and conductivities by 1% or less, with a coefficient's size taken as at least 86 μV/K and at most 500.", "The values without an axis are for grains of all orientations side by side. It can conduct under 5% as well along c as it does at best, so the coefficient there is of little use."]}, "run_times": {"this_property": ["r²SCAN+SOC single point with band energies, 5 runs (7 atoms, 144 k-points): from 12 s (bands at 60 k-points) to 24 s (bands at 139 k-points) on 16 vCPUs, summing to 91 s.", "r²SCAN+SOC single point with band energies, 2 runs (7 atoms, 144 k-points): 11 s (bands at 20 k-points) and 13 s (bands at 12 k-points) on 4 vCPUs (AMD EPYC).", "Gaussian-process model of a hybrid's correction to the bands, 3 runs: 1 s each on 4 vCPUs (Intel Xeon), summing to 3 s.", "HSE06+SOC single point with band energies, 2 runs (7 atoms, 75 k-points, light settings): 52 s (bands at 19 k-points) and 93 s (bands at 15 k-points) on 16 vCPUs.", "BoltzTraP2, band interpolation and Boltzmann transport, 3 runs (7 atoms, 5 bands): from 13 s (302 irreducible k-points) to 19 s (587 irreducible k-points) on 4 vCPUs (AMD EPYC), summing to 48 s.", "BoltzTraP2, band interpolation and search for valleys (7 atoms, 5 bands, 176 irreducible k-points): 2 s on 4 vCPUs (AMD EPYC).", "Together these used 68 vCPU-minutes."]}}